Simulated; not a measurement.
{"title": "A matched pair for the selective deposition of Mo: MoO₂Cl₂, with SiMe₂(nOct)(NMe₂) as the inhibitor, on Mo(110) and on SiO₂", "precursor": "MoO₂Cl₂ [dichlorodioxomolybdenum]", "inhibitor": "SiMe₂(nOct)(NMe₂) [(dimethylamino)dimethyl(octyl)silane]", "co-reactant": "H₂ [hydrogen]", "series": ["Selective deposition: MoO₂Cl₂ [dichlorodioxomolybdenum], after each inhibitor, on two surfaces. The first is bare Mo(110), and the second is amorphous SiO₂ with 4.1 OH per nm²"], "method": "Plane-wave PAW DFT, on periodic slabs. Learned potentials quenched any glass and proposed the poses and paths, and r²SCAN+rVV10 refined the lowest, so it gives the structures, bond lengths and charges. The other functionals' energies are single points on those structures, with hybrids only where the slab has a gap. A lower pose or path may exist, and only a few sorts of first reaction were searched. On a layer those were up to three sorts at what is left of the surface, and one attack on the inhibitor.", "known_errors": "Such calculations failed our test of whether they predict a measured selectivity. A kinetic rule, which we fixed beforehand, turned their energies into a call of growth on one surface, on the other, or with no selectivity. It was right for 22 of 50 published cases (44%), where always saying “no selectivity” is right for 25. Of the 25 selective cases it got 6 and had 3 backwards, and it called 9 of the other 25 selective. Where all the functionals agreed it was right for 19 of 38. On 24 further cases it got 11, as does that same guess. This tests the slabs, the energies and that rule together, and says nothing of any one energy's accuracy. The simpler comparisons of rates that are given here weren't tested themselves, and neither they nor the methods' agreement should be read as a forecast of whether or where a film grows. Each surface is one small, ideal patch, which is taken to stay as it is. A rate is that of the most reactive site that was found, however scarce, so a face with few such sites can seem as reactive as one with many. Steps, grain boundaries, dirt, later reactions, the precursor's decomposition in the gas and the growth of nuclei are left out, so a ratio of first steps' rates isn't a film's selectivity. This method's transition states missed our check against measurements: r²SCAN+rVV10 put 18 of 19, mostly of small molecules on silicon and metals, lower against the gas than experiments do, and was off by 0.38 eV on average (76% of their mean size, or 3.7 decades in a rate at 250 °C), and rev-vdW-DF2 by 0.30 eV (59%). A second check judged r²SCAN+rVV10's mean errors by pass marks that we fixed beforehand. Its measurements are mostly of small molecules, and its desorptions mostly of weakly bound ones, near 200 K. The 55 free-energy barriers to desorption from metals were 22% off, mostly too high, which passes, but is no better than guessing one value for all (rev-vdW-DF2 was 30% off, mostly too low, and misses). Without Au and Ag r²SCAN+rVV10's error is 32%, which would miss. The 31 on bare oxides and graphite were 18% off, which passes (rev-vdW-DF2 was 29% off, and misses). The 20 prefactors of desorption were 1.5 decades off, mostly too high, which only just passes, but is no better than guessing one value for all. The 16 free-energy barriers to a first reaction on metals were 26% off, mostly too low, which misses (rev-vdW-DF2 was 26% off, mostly too low, and misses). The 14 free-energy barriers to a layer's decomposition on metals were 51% off, mostly too high, which misses, and is no better than guessing one value for all (rev-vdW-DF2 was 50% off, and misses). The worst was four times too high, in a perfect layer that left its fragments no free site, and 3 more layers gave no value. The 10 chances that a precursor reacts at a collision were 4.2 decades off, too high in 8, which misses, and is no better than guessing one value for all (rev-vdW-DF2 was 4.0 decades off, too high in 8, and misses). About half of those references are our estimates from the dose that saturates a face, whereas the calculation is for its best site. The 12 chances that H₂ or CH₄ reacts at a collision with a metal were 1.6 decades off, too high in 12, which passes (rev-vdW-DF2 was 1.0 decades off, too high in 10, and passes). The 43 full layers' densities were 27% off, which misses. On metals the outcome was right for 42 of 43 molecules that react on heating, and 18 of 27 that leave whole, which misses. Another 5 of its slowest cases hadn't ended. No rate was checked for a precursor of Mo, Ru or Hf, on a native oxide, or for any precursor on a layer. The SiO₂ slab isn't in its lowest form. The values here count from the slab as it was prepared, unless they say otherwise.", "definitions": "Energies are electronic ones, in eV, with no zero-point term. A binding energy, a top and a reaction energy count from the surface and the molecule apart, and are negative where they lie lower. A reaction's top is its highest saddle, or what stands in for one, and its products may lie higher still. Its barrier is that top above the whole molecule's bound state, as it's given. No barrier was searched between that state and the gas or a path's start, so the desorption barrier is taken as the binding's size. A reaction's values are those of the site where its path was followed, and its product may lie lower at another. A table of the fastest reaction's rates takes each method's own fastest at each temperature. But on a layer each reaction's way in from the gas was followed too, and gives the top where it's the harder step. A layer's loss counts from the intact layer, with any co-reactant apart. It's that of one of the better-held molecules, so a weaker one may go sooner, and the last ones later. A method that has no value for it is given r²SCAN+rVV10's in the fates. Those and the uptakes are a freshly dosed layer's, before any co-reactant. A star marks what is bound to the surface, and ·H a molecule or ligand that has taken up a hydrogen.", "rates": {"about": "Rates are by transition-state theory, from each named method's energies on r²SCAN+rVV10's structures, with a value for each temperature. The spread is the range of the methods' logarithms. rev-vdW-DF2 and optB88-vdW are close kin, so their agreement shows little. Gases are ideal, with their translation, rigid rotation, symmetry number and spin. Calculated vibrations are r²SCAN+rVV10's harmonic ones, of the whole molecule and of the surface's light atoms that it engages. A small imaginary one counts as real, and any under 50 cm⁻¹ is raised to that. Vibrations from the clean face are r²SCAN+rVV10's harmonic ones for the same sort of state without the inhibitor, so they leave out any entropy that crowding takes. Estimated vibrations come from a rule of ours, which turns a gas's rigid motions into soft vibrations and is fitted to calculated ones, so their prefactors are only typical ones. On 919 calculated states, most of them outside that fit, it misses the free energy's thermal part by 12% on average (about 13-fold in a rate at 280 °C), and by far more with bulky ligands, so it's shifted to match a like calculated state where there is one. Every site is taken to cover 0.2 nm², to match the calculated one, to ignore its neighbours and to trap each molecule that strikes it while it's empty. Desorption follows from that by detailed balance. “At once” marks a constant over kT/h, about 10¹³ s⁻¹, where this theory fails and no spread is given. A reaction's rate is how fast an unreacted site is converted for good, if that were its only reaction. A product can fall back until its by-product leaves, or until a further step uses it up, which is assumed to take a second. Only the time that a site spends unreacted is counted, unless a reaction's note says otherwise, so a rate can exceed that step's. A reaction with no barrier, whose product lies below the bound molecule, is taken straight from the gas, with no wait as that molecule, so its rate is an upper limit. A layer's group that leaves as a molecule counts as lost only once it's in the gas. An H atom that splits off an arriving molecule on a metal is assumed not to return. The rate includes the wait for a molecule, so it can't exceed the collisions, and methods that all reach that limit may still differ on the barrier. Tunnelling, other conformers and a weakly bound molecule's free gliding are left out, so the spread isn't the whole error. These are single steps on an ideal face, and not rates of growth.", "celsius": [250, 400, 550], "pressures_Pa": {"precursor": 10, "inhibitor": 100, "co-reactant": 100}}, "surfaces": {"Mo(110)": {"is": "bare Mo(110)", "work_function_eV": {"r²SCAN+rVV10": 4.74}}, "SiO₂": {"is": "amorphous SiO₂ with 4.1 OH per nm²", "note": "This is one patch of 1.5 nm² of one glass, whose sites differ from each other and from other patches'. It has strained small rings, and hollows about 5 Å deep.", "slab's_band_edges_from_the_vacuum_eV": {"r²SCAN+rVV10": {"highest_filled": -8.15, "lowest_empty": -1.93}, "HSE06-D3(BJ)": {"highest_filled": -9.09, "lowest_empty": -1.75}}}}, "precursor_on_the_clean_surfaces": {"Mo(110)": {"cell": "1.12 nm², 64 atoms before the gas, 3×3 k-points and 540 eV", "doubts": ["Some of these results are doubtful; see the notes after them."], "whole_molecule": {"held_by": "4 bonds between its Mo and the face's Mo, 4 bonds between its O and the face's Mo and 5 bonds between its Cl and the face's Mo", "shortest_distances_Å": {"its Mo to the face's Mo": 2.39, "its O to the face's Mo": 1.91, "its Cl to the face's Mo": 2.51}, "its_most_stretched_bond": "Mo–Cl, by 27%", "bader_charge_of_the_bound_molecule_e": -2.42, "binding_energy_eV": {"r²SCAN+rVV10": -5.06, "rev-vdW-DF2": -4.54, "optB88-vdW": -4.52, "spread": "0.54 eV (11%)"}, "vibrations": "calculated", "desorption": {"log10_prefactor_per_second_at_400_C": 17.6, "log10_rate_constant_per_second": {"r²SCAN+rVV10": [-30.1, -19.5, -12.7], "rev-vdW-DF2": [-25.1, -15.5, -9.5], "optB88-vdW": [-24.9, -15.4, -9.4], "spread": [5.2, 4.1, 3.3]}}}, "fastest_reaction_by_r²SCAN+rVV10_at_400_C": {"equation": "MoO₂Cl₂ → MoO₂Cl* + Cl*", "doubts": ["Some of these results are doubtful; see the notes after them."], "sort": "scission of its Mo–Cl bond", "bader_charge_of_the_gas's_atoms_at_its_end_e": -2.71, "reaction_energy_eV": {"r²SCAN+rVV10": -5.98, "rev-vdW-DF2": -5.35, "optB88-vdW": -5.3, "spread": "0.68 eV (11%)"}, "vibrations": "calculated", "notes_on_the_results": {"doubts": ["No barrier was found on the path to its product, so its rate is an upper limit.", "Its reaction energy is that of a lower form of the product, to which no way was calculated."]}}, "other_reactions": [{"equation": "MoO₂Cl₂ → MoOCl* + O* + Cl*, in which further bonds part too", "doubts": ["Some of these results are doubtful; see the notes after them."], "r²SCAN+rVV10": {"reaction_energy_eV": -6.15}, "notes_on_the_results": {"doubts": ["Another proposed path, which might be lower, came to nothing in DFT.", "One of its bonds parts where no saddle was located, so its saddle is that of another stage.", "Bonds other than its own changed too, and the energies include that."]}}], "notes_on_the_results": {"doubts": ["The bound molecule has a bond far longer than in the gas (Mo–Cl, by 27%), so it's only loosely called whole.", "The single point of the bound molecule has a force of 0.18 eV/Å, where the run that made its structure had 0.02. That run had no spin, and the single point has moments."]}}, "SiO₂": "It isn't given here."}, "inhibitor_on_the_clean_surfaces": {"Mo(110)": {"doubts": ["Some of these results are doubtful; see the notes after them."], "whole_molecule": {"held_by": "1 bond between its N and the face's Mo", "shortest_distances_Å": {"its N to the face's Mo": 2.42}, "its_most_stretched_bond": "Si–N, by 5%", "bader_charge_of_the_bound_molecule_e": -0.24, "binding_energy_eV": {"r²SCAN+rVV10": -2.14, "rev-vdW-DF2": -1.81, "optB88-vdW": -2.0, "spread": "0.33 eV (15%)"}, "vibrations": "calculated", "desorption": {"log10_prefactor_per_second_at_400_C": 20.6, "log10_rate_constant_per_second": {"r²SCAN+rVV10": [0.0, 4.7, 7.5], "rev-vdW-DF2": [3.2, 7.1, 9.5], "optB88-vdW": [1.4, 5.7, 8.4], "spread": [3.2, 2.4, 2.0]}}}, "fastest_reaction_by_r²SCAN+rVV10_at_400_C": {"equation": "SiMe₂(nOct)(NMe₂) → C₁₂H₂₈NSi* + H*, by C–H scission", "doubts": ["Some of these results are doubtful; see the notes after them."], "sort": "scission of one of its C–H bonds", "lengths_at_its_top_Å": {"C–H, parting": 1.49}, "bader_charge_of_the_gas's_atoms_at_its_end_e": -1.18, "reaction_energy_eV": {"r²SCAN+rVV10": -2.93, "rev-vdW-DF2": -2.51, "optB88-vdW": -2.58, "spread": "0.42 eV (14%)"}, "vibrations": "calculated", "log10_prefactor_per_second_at_400_C": 12.6, "notes_on_the_results": {"doubts": ["On its path the molecule comes near its periodic image, so the values include that contact.", "Its reaction energy is that of a lower form of the product, to which no way was calculated."]}}, "other_reactions": [{"equation": "SiMe₂(nOct)(NMe₂) → SiMe₂(nOct)* + NMe₂*", "no_result": "DFT followed it, but its top, its product or its rate was unsound, so its values are left out. As calculated it wasn't clearly faster than those that are given, though it might be."}], "notes_on_the_results": {"doubts": ["The bound molecule comes within 2.5 Å of its periodic image, so its energy includes that contact."]}}, "SiO₂": {"cell": "2.90 nm², 202 atoms before the gas, 1×1 k-points and 540 eV", "doubts": ["Some of these results are doubtful; see the notes after them."], "whole_molecule": {"held_by": "1 hydrogen bond between its N and the face's H", "shortest_distances_Å": {"its N to the face's H": 1.51}, "its_most_stretched_bond": "Si–N, by 4%", "bader_charge_of_the_bound_molecule_e": 0.14, "binding_energy_eV": {"r²SCAN+rVV10": -1.35, "rev-vdW-DF2": -1.29, "optB88-vdW": -1.67, "HSE06-D3(BJ)": -1.47, "ωB97M-V": -1.33, "spread": "0.38 eV (28%)"}, "vibrations": "calculated", "desorption": {"log10_prefactor_per_second_at_400_C": 19.8, "log10_rate_constant_per_second": {"r²SCAN+rVV10": [7.7, 10.4, 12.1], "rev-vdW-DF2": [8.3, 10.9, 12.5], "optB88-vdW": [4.6, 8.1, 10.2], "HSE06-D3(BJ)": [6.5, 9.5, 11.4], "ωB97M-V": [7.9, 10.6, 12.2], "spread": [3.7, 2.8, 2.3]}}}, "fastest_reaction_by_r²SCAN+rVV10_at_400_C": {"equation": "O–H* + SiMe₂(nOct)(NMe₂) → O–SiMe₂(nOct)* + HNMe₂", "doubts": ["Its top is the highest structure on the lowest way through all that DFT's search calculated, and may be no true saddle.", "Some of these results are doubtful; see the notes after them."], "sort": "exchange of its NMe₂ with the face's O–H", "lengths_at_its_top_Å": {"O–H, parting": 1.89, "H–N, forming": 1.03, "Si–O, forming": 2.22}, "reaction_energy_with_the_by_product_in_the_gas_eV": {"r²SCAN+rVV10": -1.1, "rev-vdW-DF2": -1.0, "optB88-vdW": -1.26, "HSE06-D3(BJ)": -1.2, "ωB97M-V": -1.14, "spread": "0.26 eV (24%)"}, "the_same_with_the_product_settled_to_a_lower_form_which_the_rates_do_not_use_eV": {"r²SCAN+rVV10": -1.21, "rev-vdW-DF2": -1.09, "optB88-vdW": -1.4, "HSE06-D3(BJ)": -1.31, "ωB97M-V": -1.27, "spread": "0.31 eV (26%)"}, "desorption_barrier_of_the_by_product_eV": {"r²SCAN+rVV10": 0.51, "rev-vdW-DF2": 0.46, "optB88-vdW": 0.67, "HSE06-D3(BJ)": 0.49, "ωB97M-V": 0.55, "spread": "0.21 eV (41%)"}, "vibrations": "calculated", "log10_prefactor_per_second_at_400_C": 11.6, "notes_on_the_results": {"doubts": ["An approximate top stands in for its transition state, so its rate is rough."]}}, "notes_on_the_results": {"doubts": ["The bound molecule comes within 2.9 Å of its periodic image, so its energy includes that contact."]}}}, "inhibitor_layers": {"Mo(110)": {"form": "a layer of SiC₁₂H₂₈N from SiMe₂(nOct)(NMe₂), held by C–Mo and N–Mo bonds (SiMe₂(nOct)(NMe₂) → SiC₁₂H₂₈N* + ½ H₂)", "molecules_in_the_cell": 4, "molecules_per_nm2": 2.6, "height_Å": 10.4, "bonds_to_the_face": {"C–Mo": {"for_each_molecule": 3.0, "mean_Å": 2.4}, "Si–Mo": {"for_each_molecule": 0.5, "mean_Å": 3.15}, "N–Mo": {"for_each_molecule": 0.5, "mean_Å": 2.42}}, "share_of_the_face_hidden_from_above": 1.0, "widest_opening_from_above_Å": 0.0, "widest_opening_with_one_missing_Å": 1.0, "energy_of_adding_the_first_eV": {"r²SCAN+rVV10": -2.34, "rev-vdW-DF2": -2.08, "optB88-vdW": -2.17, "spread": "0.26 eV (11%)"}, "loss_by_heat": {"equation": "C₁₂H₂₈NSi* → CH₂* + C₁₁H₂₆NSi*", "doubts": ["Only the scission of one of each molecule's Si–C bonds was searched. Its other bonds may part far sooner.", "Some of these results are doubtful; see the notes after them."], "reaction_energy_eV": {"r²SCAN+rVV10": 0.23, "rev-vdW-DF2": 0.27, "optB88-vdW": 0.38, "spread": "0.15 eV (65%)"}, "vibrations": "estimated", "log10_rate_of_crossing_its_top_per_molecule_per_second": {"r²SCAN+rVV10": [4.5, 6.5, 7.8], "rev-vdW-DF2": [5.2, 7.0, 8.2], "optB88-vdW": [4.6, 6.6, 7.9], "spread": [0.7, 0.5, 0.4]}, "notes_on_the_results": {"doubts": ["By r²SCAN+rVV10 at 400 °C its product mostly falls back, so its rate of crossing is an upper limit on its decomposing by this path.", "Its top has no imaginary vibration among the atoms that were moved, so it's very flat, or needs more of the face to move.", "In C₁₂H₂₈NSi* → CH₂* + C₁₁H₂₆NSi* nothing was followed to the gas. Its products lie where the path ended, which may be far above their lowest places. So the molecule may decompose nearly as fast as it crosses that top."]}}, "loss_by_H₂": {"equation": "C₁₂H₂₈NSi* + H₂ → SiMe₂(nOct)(NMe₂) + H*", "doubts": ["Some of these results are doubtful; see the notes after them."], "reaction_energy_with_the_by_product_in_the_gas_eV": {"r²SCAN+rVV10": 0.53, "rev-vdW-DF2": 0.42, "optB88-vdW": 0.94, "spread": "0.52 eV (98%)"}, "vibrations": "calculated", "log10_rate_per_molecule_per_second": {"r²SCAN+rVV10": [-5.8, -3.7, -2.4], "rev-vdW-DF2": [-5.8, -3.7, -2.4], "optB88-vdW": [-5.7, -3.6, -2.3], "spread": [0.1, 0.1, 0.1]}, "notes_on_the_results": {"doubts": ["Its saddle is very loose, or another motion's.", "The layer is crowded, in that its weakest molecule gains 1.4 eV less than a lone one in r²SCAN+rVV10. Any one molecule's loss can relieve that, so a fast loss may only thin the layer."]}}}, "SiO₂": {"form": "a layer of SiC₁₀H₂₃ from SiMe₂(nOct)(NMe₂), held by Si–O bonds, in place of some of the face's H (SiMe₂(nOct)(NMe₂) + H* → SiC₁₀H₂₃* + C₂H₇N)", "molecules_in_the_cell": 4, "molecules_per_nm2": 2.8, "height_Å": 10.0, "bonds_to_the_face": {"Si–O": {"for_each_molecule": 1.0, "mean_Å": 1.67}}, "share_of_the_face_hidden_from_above": 0.99, "widest_opening_from_above_Å": 0.6, "widest_opening_with_one_missing_Å": 3.1, "face's_protons_left_in_the_cell": {"O–H": 2}, "energy_of_adding_the_first_eV": {"r²SCAN+rVV10": -1.47, "rev-vdW-DF2": -1.38, "optB88-vdW": -1.76, "HSE06-D3(BJ)": -1.64, "ωB97M-V": -1.55, "spread": "0.38 eV (26%)"}, "loss_by_heat": {"equation": "C₁₀H₂₃OSi* + H* → C₁₀H₂₄OSi", "doubts": ["Some of these results are doubtful; see the notes after them."], "reaction_energy_with_the_by_product_in_the_gas_eV": {"r²SCAN+rVV10": 3.26, "rev-vdW-DF2": 3.15, "optB88-vdW": 3.68, "HSE06-D3(BJ)": 3.35, "ωB97M-V": 3.38, "spread": "0.53 eV (16%)"}, "vibrations": "calculated", "log10_rate_per_molecule_per_second": {"r²SCAN+rVV10": [-10.2, -3.7, -0.6], "rev-vdW-DF2": [-9.2, -2.9, 0.0], "optB88-vdW": [-14.2, -6.6, -1.8], "HSE06-D3(BJ)": [-11.0, -4.3, -0.9], "ωB97M-V": [-11.4, -4.4, -0.7], "spread": [5.0, 3.7, 1.8]}, "notes_on_the_results": {"doubts": ["Its saddle is that of one stage of the reaction, and wasn't joined to the reactants and the product, so a higher one may lie on the way.", "The step C₁₀H₂₃OSi* + H* → C₁₀H₂₄OSi uses up a cell's 2 remaining acidic H, so by itself it can take at most 2 of its 4 molecules, and only thins the layer.", "The layer is crowded, in that its weakest molecule gains 0.5 eV less than a lone one in r²SCAN+rVV10. Any one molecule's loss can relieve that, so a fast loss may only thin the layer."]}}, "loss_by_H₂": {"equation": "C₁₀H₂₃Si* + H₂ → C₁₀H₂₄Si + H*", "doubts": ["Some of these results are doubtful; see the notes after them."], "reaction_energy_with_the_by_product_in_the_gas_eV": {"r²SCAN+rVV10": 1.95, "rev-vdW-DF2": 1.89, "optB88-vdW": 2.49, "HSE06-D3(BJ)": 1.96, "ωB97M-V": 2.16, "spread": "0.60 eV (31%)"}, "vibrations": "calculated", "log10_rate_per_molecule_per_second": {"r²SCAN+rVV10": [-20.1, -14.8, -11.5], "rev-vdW-DF2": [-19.5, -14.4, -11.1], "optB88-vdW": [-20.0, -14.8, -11.4], "HSE06-D3(BJ)": [-20.2, -15.0, -11.6], "ωB97M-V": [-21.1, -15.6, -12.2], "spread": [1.6, 1.2, 1.1]}, "notes_on_the_results": {"doubts": ["On its path the molecule comes near its periodic image, so the values include that contact.", "The layer is crowded, in that its weakest molecule gains 0.5 eV less than a lone one in r²SCAN+rVV10. Any one molecule's loss can relieve that, so a fast loss may only thin the layer."]}}}}, "precursor_on_a_full_layer": {"Mo(110)": {"note": "These take the layer as given, though r²SCAN+rVV10 doesn't show it to stay at 250 or 400 or 550 °C.", "doubts": ["Some of these results are doubtful; see the notes after them."], "whole_molecule": {"held_by": "the charge that it has traded with the surface, with no bond or hydrogen bond, going by distances", "shortest_distances_Å": {"its Mo to an inhibitor's H": 2.96}, "height_of_its_Mo_above_the_undisturbed_layer's_highest_heavy_atom_Å": -2.9, "bader_charge_of_the_bound_molecule_e": -0.69, "binding_energy_eV": {"r²SCAN+rVV10": -1.38, "rev-vdW-DF2": -1.14, "optB88-vdW": -1.46, "spread": "0.32 eV (23%)"}, "vibrations": "estimated", "desorption": {"log10_prefactor_per_second_at_400_C": 16.4, "log10_rate_constant_per_second": {"r²SCAN+rVV10": [4.5, 7.2, 8.9], "rev-vdW-DF2": [6.9, 9.0, 10.4], "optB88-vdW": [3.7, 6.6, 8.4], "spread": [3.2, 2.4, 2.0]}}}, "fastest_reaction_by_r²SCAN+rVV10_at_400_C": {"doubts": ["Some of these results are doubtful; see the notes after them."], "sort": "scission of its Mo–O bond", "vibrations": "estimated", "log10_prefactor_per_second_at_400_C": 11.8, "notes_on_the_results": {"doubts": ["A constrained structure stands in for its transition state, so its rate is rough.", "Its top is a structure with the whole precursor held where its way in between the inhibitors was hardest in the learned potential. That top, and so the barrier, are those of getting in between the inhibitors, and not of the change in bonds.", "Other bonds changed too, or an inhibitor was pushed up, and the energies include that."]}}, "notes_on_the_results": {"doubts": ["The bound precursor is partly or wholly an ion, with no bond to the face or the layer. Such ions repel, so this binding holds only for about one to a cell, and doesn't show that they would fill the sites. No hybrid checked that transfer of charge, which semilocal functionals tend to overstate."]}}, "SiO₂": {"cell": "1.45 nm², with 233 atoms in the slab and its layer, 1×1 k-points and a cutoff of 540 eV", "whole_molecule": {"held_by": "no bond or hydrogen bond, going by distances", "shortest_distances_Å": {"its O to an inhibitor's H": 2.52}, "height_of_its_Mo_above_the_undisturbed_layer's_highest_heavy_atom_Å": -3.8, "bader_charge_of_the_bound_molecule_e": -0.02, "binding_energy_eV": {"r²SCAN+rVV10": -0.67, "rev-vdW-DF2": -0.58, "optB88-vdW": -0.84, "HSE06-D3(BJ)": -0.8, "ωB97M-V": -0.73, "spread": "0.26 eV (39%)"}, "vibrations": "estimated", "desorption": {"log10_prefactor_per_second_at_400_C": 16.4, "log10_rate_constant_per_second": {"r²SCAN+rVV10": [11.3, 12.5, 13.2], "rev-vdW-DF2": [12.2, "at once", "at once"], "optB88-vdW": [9.7, 11.2, 12.1], "HSE06-D3(BJ)": [10.1, 11.5, 12.4], "ωB97M-V": [10.8, 12.1, 12.8], "spread": [2.5, null, null]}}}, "other_reactions": [{"equation": "O–[C₁₀H₂₃Si]* + MoO₂Cl₂ → O–MoOCl₂(O[C₁₀H₂₃Si])*, where the inhibitor's group is in square brackets", "doubts": ["Some of these results are doubtful; see the notes after them."], "notes_on_the_results": {"doubts": ["At 400 °C its product mostly falls back.", "Its saddle wasn't followed down to the reactants and the products."]}}]}}, "precursor_on_a_layer_with_one_molecule_missing": {"SiO₂": {"cell": "1.45 nm², with 200 atoms in the slab and its layer, 1×1 k-points and a cutoff of 540 eV", "whole_molecule": {"held_by": "bonding of its Mo to the face's O", "shortest_distances_Å": {"its Mo to the face's O": 2.52}, "height_of_its_Mo_above_the_undisturbed_layer's_highest_heavy_atom_Å": -5.7, "bader_charge_of_the_bound_molecule_e": -0.04, "binding_energy_eV": {"r²SCAN+rVV10": -0.62, "rev-vdW-DF2": -0.49, "optB88-vdW": -0.73, "HSE06-D3(BJ)": -0.77, "ωB97M-V": -0.68, "spread": "0.28 eV (45%)"}, "vibrations": "estimated", "desorption": {"log10_rate_constant_per_second": {"r²SCAN+rVV10": [12.3, "at once", "at once"], "rev-vdW-DF2": ["at once", "at once", "at once"], "optB88-vdW": [11.2, 12.8, "at once"], "HSE06-D3(BJ)": [10.9, 12.6, "at once"], "ωB97M-V": [11.7, "at once", "at once"]}}}, "fastest_reaction_by_r²SCAN+rVV10_at_400_C": {"equation": "O–H* + MoO₂Cl₂ → O–MoO₂Cl* + HCl", "sort": "exchange of its Cl with the face's O–H", "lengths_at_its_top_Å": {"O–H, parting": 1.27, "H–Cl, forming": 1.51, "Mo–O, forming": 1.97}, "reaction_energy_with_the_by_product_in_the_gas_eV": {"r²SCAN+rVV10": 0.24, "rev-vdW-DF2": 0.28, "optB88-vdW": 0.13, "HSE06-D3(BJ)": 0.06, "ωB97M-V": 0.18, "spread": "0.22 eV (92%)"}, "desorption_barrier_of_the_by_product_eV": "The products lie under 0.1 eV higher apart than where the path ended, which may be a strained state.", "vibrations": "calculated and estimated", "log10_prefactor_per_second_at_400_C": 13.2, "notes_on_the_results": {"doubts": ["The search met a form of the layer that lies 0.50 eV below the one that it was given, and its energies count from that."]}}, "other_reactions": [{"equation": "O–[C₁₀H₂₃Si]* + MoO₂Cl₂ → O–MoOCl₂(O[C₁₀H₂₃Si])*, where the inhibitor's group is in square brackets", "notes_on_the_results": {"doubts": ["At 400 °C its product mostly falls back.", "The search met a form of the layer that lies 0.50 eV below the one that it was given, and its energies count from that."]}}], "notes_on_the_results": {"doubts": ["The search met a form of the layer that lies 0.50 eV below the one that it was given, and its energies count from that."]}}}, "comparison": {"about": "These are calculated steps on ideal slabs, and no forecast of whether or where a film grows, even where the methods agree. A rule that we built on such steps called 22 of 50 published cases of selective deposition rightly (44%), where always saying “no selectivity” gets 25. What follows comes from the same states as the rates above. The precursor's uptake is how often an empty site gains it for at least a second. Where the bound molecule stays that long, every collision is assumed to count, less any that a calculated saddle before that state turns back. Otherwise it's the collisions times the chance of its likeliest reaction that leaves its central atom there. It has a range where a product can fall back or carry that atom off, or where the whole molecule, if it ignored its neighbours, would fill most sites but leaves within a second, as the further step that uses that state up takes a second or no time. Where r²SCAN+rVV10 has a by-product leave within that second, its calculated exit is the further step, and gives no range. By our own criterion the inhibitor stays where a lone molecule takes the layer's form within 100 s at 100 Pa, and then can't return to the gas within a second. A form that loses an H to a metal, or an acidic one to a bare metallic nitride's N or a metal's adsorbed O (whose hop to the metal is assumed), stays instead unless it's over 0.2 eV uphill in free energy, with that H adsorbed or gone as H₂ at 0.1 Pa, and always where we lack the H's energy. The layer is then taken to be complete, unless heat removes one of its molecules, or takes one over the top of a scission on a metal (other than a β hydrogen's), within a second, which may only thin it, and the precursor then has no rate. Nor has it where a form that wouldn't last crosses such a top, or loses one of two fragments other than H, sooner than it returns to the gas. Otherwise, where no form stays the surface is taken to be clean, though a few molecules may still break there, and where only another form does, whose layer wasn't calculated, the precursor has no rate. A layer is full by our own cut-off on what a further molecule gains, and a missing molecule's site is as it was before the inhibitor came. Further bonds, cross-links and reactions of a molecule's leftover ligands are left out, and only a few sorts of loss were searched. A form that has given off a by-product is assumed not to return, though on a hydroxylated oxide it might, by taking a neighbouring OH's proton.", "the_inhibitor's_fate": {"Mo(110)": {"note": "These leave out a possible way of decomposing, which wasn't searched.", "r²SCAN+rVV10": ["thins or decomposes", "thins or decomposes", "thins or decomposes"], "rev-vdW-DF2": ["thins or decomposes", "thins or decomposes", "thins or decomposes"], "optB88-vdW": ["thins or decomposes", "thins or decomposes", "thins or decomposes"]}, "SiO₂": {"r²SCAN+rVV10": ["stays", "stays", "stays"], "rev-vdW-DF2": ["stays", "stays", "is thinned by heat"], "optB88-vdW": ["stays", "stays", "stays"], "HSE06-D3(BJ)": ["stays", "stays", "stays"], "ωB97M-V": ["stays", "stays", "stays"]}}, "at_400_C": {"the inhibitor": "By r²SCAN+rVV10, on Mo(110) the inhibitor thins or decomposes, and on SiO₂ it stays. On Mo(110) heat breaks up a better-held molecule of the layer in very roughly 10^-7 s (C₁₂H₂₈NSi* → CH₂* + C₁₁H₂₆NSi*, +0.2 eV), though its fragments may rejoin. What that leaves can differ from the calculated gap. On SiO₂ the inhibitor's own barrier is rough, as its top is no saddle. On SiO₂ one more molecule would still lower the free energy, by up to 0.5 eV, so a real layer may be denser, and may block better."}}, "run_times": {"about": "Measured hours of all the calculations that this pair draws on, most of which other records share. A card is a GPU.", "programs": ["dft", "dft", "PET-MAD-S 1.6.0", "dft-python", "simple-dftd3 1.7"], "r²SCAN+rVV10": {"core_hours": 4064.74}, "rev-vdW-DF2": {"core_hours": 362.65}, "optB88-vdW": {"core_hours": 361.25}, "HSE06-D3(BJ)": {"core_hours": 116.76, "card_hours": 0.01}, "ωB97M-V": {"core_hours": 413.46, "card_hours": 0.03}, "searches, and other runs": {"core_hours": 1252.95, "card_hours": 0.21}}}